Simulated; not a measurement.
{"formula": "NiPt", "space_group": "I4_1/amd", "property": "Bader charges", "method": {"name": "r²SCAN, with Bader's analysis of the density", "program": "our DFT code", "known_error": "In our tests on over 100 crystals, our DFT code's and VASP's mean charges of an element differed by 0.01 e in the median, and by about 0.3 e at most, in perchlorates, where our DFT code's match a calculation with all the electrons."}, "notes": ["A Bader charge is not an oxidation state: in a salt it's usually smaller, and in an alloy it also counts how the atoms share the space.", "Our own script averages the atoms' charges, and gives any maximum of the density on a bond between two like atoms of a non-metal or metalloid to those atoms.", "Electrons between the atoms, as in an electride, count as an atom's unless the density has a maximum there.", "The values leave out spin–orbit coupling.", "The remaining notes are on the crystal's structure and ground state.", "r²SCAN can give a metal moments that are too large, or that the real one lacks, and can choose the wrong order."], "caution": "The crystal's structure or ground state is in some doubt; see the notes after the results.", "structure": {"origin_choice": 2, "cell": {"a": 3.712, "c": 7.631}, "sites": [["Ni", "4a", 0, 0.75, 0.125], ["Pt", "4b", 0, 0.25, 0.375]], "relaxed_in": "r²SCAN", "starting_structure": "a calculated one from the Alexandria database"}, "values": {"mean_charges_e": {"Ni": 0.38, "Pt": -0.38}, "mean_basin_volumes_Å3": {"Ni": 10.1, "Pt": 16.2}}, "ground_state": {"method": "r²SCAN", "program": "our DFT code", "energy_above_hull_meV_per_atom": 39, "magnetic_order": "ferromagnetic"}, "notes_on_the_results": {"notes": ["The remaining notes are on the crystal's structure and ground state.", "The crystal lies 39 meV per atom above another structure of this formula, one from the Materials Project in space group P4/mmm."]}, "run_times": {"this_property": ["Our DFT code, r²SCAN single point with Bader charges (4 atoms, 3,888 k-points, spin-polarised): 70 s on 4 vCPUs (Intel Xeon)."]}}